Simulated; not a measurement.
{"formula": "YIrGe2", "space_group": "Immm", "property": "surface energy and work function", "of": {"face": "(1 0 3)", "termination": "YGe2, with 2 Ge at 0.41 Å beneath it as cut"}, "method": {"name": "r²SCAN on a slab", "program": "dft", "known_error": "In our r²SCAN tests, work functions were 0.2 eV too low on average and up to 0.7 (37 faces of 16 crystals), and five elements' mean surface energies within 21% of measurement; compounds' are untested."}, "notes": ["The surface stress is rough: in our test on one face of a metal, it went from 0.8 to 1.9 N/m with the mesh and the thickness.", "The cut breaks 19.8 Y–Ge (2.94 to 3.38 Å), 8.8 Y–Ir (3.17 to 3.23 Å), 4.4 Ir–Ge (2.46 Å) and 2.2 Ge–Ge (2.47 to 2.49 Å) bonds per nm², for the two new faces together.", "The slab is bare and stoichiometric. A learned potential (PET-OMat) chose its cut and starting positions, from which r²SCAN relaxed it. A reconstruction may have been missed, and no other thickness was tried.", "The values leave out spin–orbit coupling."], "values": {"surface_energy_J_per_m2": 1.19, "work_function_eV": 3.98, "tensile_surface_stress_averaged_over_directions_N_per_m": 1.6, "outer_atoms_move_out_from_slab_middle_A": {"Y": -0.17, "Ge": -0.07}}, "structure": {"cell": {"a": 4.267, "b": 8.836, "c": 16.075}, "sites": [["Y", "4g", 0, 0.2396, 0], ["Y", "4i", 0, 0, 0.2058], ["Ir", "8l", 0, 0.2485, 0.3546], ["Ge", "4i", 0, 0, 0.4224], ["Ge", "4j", 0.5, 0, 0.0767], ["Ge", "8l", 0, 0.346, 0.201]], "relaxed_in": "r²SCAN", "starting_structure": "a calculated one from the Materials Project", "slab": {"atoms": 64, "thickness_A": 13.4, "surface_cell": {"a": 8.84, "b": 11.18, "gamma": 113.3}}}, "ground_state": {"method": "r²SCAN", "program": "dft", "energy_above_hull_meV_per_atom": 0, "magnetic_order": "none"}, "run_times": {"this_property": ["The learned potential PET-OMat, first guess at the structure, which DFT may not use (16 atoms): 12 s on 4 vCPUs (AMD EPYC).", "The learned potential PET-OMat, screening and relaxations of candidate slabs, 3 runs (at most 112 atoms): from 42 s (1 face) to 5.3 min (14 faces) on 16 vCPUs (AMD EPYC), summing to 7.3 min.", "r²SCAN relaxation in a fixed cell, 4 runs (cell with vacuum): from 47 s (32 atoms, 45 k-points, 5 steps) to 1.8 min (80 atoms, 15 k-points, 9 steps) on 16 vCPUs (AMD EPYC), summing to 5.4 min.", "r²SCAN single point, 8 runs: from 43 s (16 atoms, 980 k-points) to 2.6 min (64 atoms, 49 k-points, cell with vacuum) on 16 vCPUs (AMD EPYC), summing to 12 min.", "Together these used 6.6 vCPU-hours.", "These runs were for 4 cuts of its faces together."]}}